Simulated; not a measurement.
{"material": "amorphous SiO₂/largely crystalline HfO₂ with an oxide layer of 75% Te and 25% La", "family": "dipole layers between amorphous silica and largely crystalline hafnia", "design": {"dopant": "Te", "codopant": "La", "share": 25}, "added_cations_1e14_per_cm2": {"La": 1.81, "Te": 5.44}, "method": "Learned potentials made this structure. NEP89 quenched the two films, and PET-MAD relaxed them, and then, with every mass set to 25 u, melted the middle of the stack at 5000 K, held it at 3200 K for 4.5 ps, cooled it to 1400 K in 9 ps and then to 100 K, and relaxed it. r²SCAN at 500 eV (PAW, Γ point, dipole correction) then relaxed it for up to 12 steps, towards 0.12 eV/Å. Atoms tagged 0 stayed where the potentials put them, and those tagged 2 moved as one body. The undoped stacks' and crystalline oxides' values were calculated beforehand in the DFT code, with the same PAW files. A threshold shift is the vacuum step of a blank, which is the same stack with a layer of HfO₂, less this stack's.", "check_against_measurements": "This method missed its check: for six elements, differences between mean shifts were 0.32 V off, where 0.25 was allowed and predicting no change gives 0.44. That supports a large change's direction, and not its size. The other quantities are unchecked. No measured shift was compared for Te.", "limits": "There is no silicon channel, gate metal or fixed charge, and the layer was put at the interface by hand. The potentials have no explicit long-range electrostatics. PET-MAD's energies favour large dipoles more than r²SCAN's do, so it probably exaggerates differences between layers. The slab's free faces can set its gap. The melt's height is fixed by an assumed volume for each oxide, which the added thickness mostly repeats.", "note": "This is one small glass. Its step scatters from glass to glass by 0.6 to 1.2 V, depending on the layer, so only the mean of many is a prediction. A state's shares are as the DFT code divides it among the atoms, and another division would give other shares.", "zero_of_the_shifts": "The blank only adds HfO₂ to HfO₂, which should shift nothing, yet its vacuum step lies 0.26 ± 0.05 V from that of the stack with no layer, for an unknown cause. So the zero of these shifts is unsure by about that much, and those from the blank were mostly more negative than the measured ones.", "threshold_shift_of_all_cells_V": {"mean": -0.716, "standard_error": 0.081, "cells": 128, "mean_from_the_stack_with_no_layer": -0.451}, "r2SCAN": {"vacuum_step_hafnia_less_silica_eV": 0.172, "slab_gap_eV": 1.98, "highest_filled_state_shares": {"O": 0.75, "Si": 0.01, "Hf": 0.01, "Te": 0.22, "La": 0.0}, "lowest_empty_state_shares": {"O": 0.43, "Si": 0.04, "Hf": 0.0, "Te": 0.53, "La": 0.0}, "threshold_shift_V": -1.59, "largest_force_left_eV_per_angstrom": 0.115, "dopants": {"La": {"effective_coordination_number": 5.67, "oxygen_bond_angstrom": 2.455, "share_of_its_oxygens_on_Si": 0.38, "share_of_its_oxygens_on_Hf": 0.69}, "Te": {"effective_coordination_number": 3.39, "oxygen_bond_angstrom": 1.93, "share_of_its_oxygens_on_Si": 0.53, "share_of_its_oxygens_on_Hf": 0.26}}, "Si_O_Si_bridges": 39, "oxygens_on_one_Si": 18, "O_O_bonds": 0}, "structure_from_the_learned_potentials": {"cell_angstrom": [10.5, 10.5, 30.0], "elements": "O O O O O O Si O O O O O Si Si O O Si O O Si O O Si Si O O O Si O Si Si O O O O O Si O O O Si O O Si Si Si O Si Si Si Si Si O O Si Si O O O O O Si O O Si O O O O O O O Hf O Hf Hf O Hf Hf Hf O Hf O O O O O O O Hf Hf O Hf Hf O O O O Hf O O O Hf O O O O Hf O O O O O Hf O O O Hf Hf Hf O Hf O O O Hf Hf O O O O O O O O O O Hf Hf O O O Hf O O Te Te O La O O La Te O O Te O O Te O O O O Te O O O", "tags": "11011101000011110100001111110101011001101010001011111001111110011000000121112121222212212121211121221121211211122111211112222122112212222121112211111111111111111111111", "positions_angstrom": [[8.58, 4.397, 12.49], [2.561, 0.164, 13.044], [5.738, 10.232, 6.327], [5.166, 6.338, 11.451], [7.703, 2.252, 16.416], [4.836, 1.617, 10.272], [6.43, 6.566, 7.555], [10.141, 6.478, 11.679], [1.25, 0.537, 7.44], [0.655, 1.933, 5.32], [3.642, 8.702, 6.765], [6.142, 5.999, 9.077], [8.623, 3.596, 16.536], [5.268, 7.112, 10.033], [10.026, 1.396, 9.136], [4.585, 7.766, 13.633], [0.728, 7.141, 7.956], [2.284, 1.964, 9.424], [9.621, 7.134, 5.41], [8.644, 1.46, 8.294], [10.139, 5.967, 7.714], [3.02, 0.403, 5.647], [6.376, 2.434, 15.454], [9.969, 0.833, 12.703], [7.077, 7.814, 12.572], [6.532, 3.155, 11.573], [6.376, 5.758, 13.826], [9.702, 5.519, 12.91], [0.461, 9.756, 5.214], [5.704, 6.926, 12.925], [0.999, 1.764, 8.477], [2.142, 5.791, 11.626], [2.16, 6.698, 7.304], [0.98, 7.242, 9.552], [6.999, 2.451, 13.917], [4.944, 6.432, 6.841], [1.363, 0.512, 5.824], [7.58, 2.427, 9.139], [9.055, 10.19, 13.399], [7.773, 0.113, 8.068], [3.501, 0.887, 9.614], [8.379, 9.39, 5.898], [0.47, 1.493, 13.813], [7.14, 9.61, 6.955], [4.124, 10.233, 6.705], [3.674, 7.267, 7.476], [5.346, 1.245, 15.883], [10.28, 2.947, 6.305], [1.118, 6.958, 11.159], [7.668, 5.916, 14.833], [1.867, 9.958, 11.741], [7.816, 2.99, 12.636], [2.22, 3.942, 15.466], [0.056, 8.493, 7.361], [9.87, 8.713, 5.908], [2.124, 1.609, 13.814], [0.438, 0.234, 11.529], [1.592, 8.387, 11.796], [8.083, 4.424, 15.265], [10.033, 1.679, 18.921], [5.715, 10.321, 12.721], [9.252, 5.818, 6.357], [8.962, 2.128, 6.843], [5.906, 8.593, 10.272], [1.116, 3.791, 16.668], [9.746, 4.379, 5.714], [3.961, 7.389, 9.071], [6.796, 8.162, 7.618], [7.65, 5.815, 6.763], [4.055, 0.388, 8.198], [0.745, 3.134, 7.62], [2.916, 10.21, 10.508], [5.184, 6.607, 23.255], [2.561, 2.939, 12.986], [6.901, 8.074, 20.633], [8.797, 5.568, 19.4], [5.183, 2.723, 24.728], [8.646, 0.242, 19.354], [3.433, 4.019, 24.359], [3.79, 2.688, 16.637], [1.684, 2.723, 24.731], [6.935, 9.27, 24.356], [10.434, 0.24, 22.97], [6.933, 2.769, 22.774], [1.003, 5.2, 17.416], [5.186, 7.975, 24.726], [5.183, 10.415, 24.78], [8.879, 1.886, 12.092], [3.432, 2.768, 22.774], [1.599, 5.731, 19.269], [3.434, 9.269, 24.356], [8.852, 9.734, 17.558], [6.931, 4.019, 24.358], [10.334, 2.716, 20.6], [7.349, 7.011, 18.908], [1.682, 1.843, 20.939], [3.434, 0.241, 22.967], [3.351, 9.684, 19.428], [8.682, 6.605, 23.256], [10.437, 8.019, 22.77], [0.262, 9.79, 19.69], [10.346, 6.952, 19.12], [10.434, 9.267, 24.357], [8.547, 9.316, 20.821], [3.435, 5.492, 22.969], [2.244, 9.286, 16.124], [3.957, 1.743, 18.625], [1.683, 6.605, 23.254], [1.526, 6.902, 14.248], [7.366, 6.785, 16.118], [3.694, 4.463, 17.827], [8.684, 7.974, 24.727], [8.683, 10.416, 24.785], [5.173, 0.219, 19.501], [10.15, 8.587, 15.377], [2.843, 1.403, 15.251], [10.434, 2.767, 22.776], [7.137, 8.402, 17.243], [10.29, 8.199, 20.688], [3.562, 2.94, 20.501], [5.089, 1.473, 21.13], [5.185, 1.356, 23.256], [3.435, 8.018, 22.772], [1.683, 5.165, 24.782], [5.183, 5.165, 24.783], [6.838, 2.842, 20.682], [1.684, 1.355, 23.258], [8.685, 2.724, 24.731], [5.217, 6.846, 21.099], [2.532, 4.553, 20.504], [8.68, 5.165, 24.785], [6.932, 5.491, 22.969], [3.36, 6.916, 18.881], [6.937, 8.02, 22.771], [1.683, 7.973, 24.725], [6.936, 0.243, 22.968], [1.684, 10.414, 24.784], [3.66, 8.063, 20.648], [10.433, 4.019, 24.36], [8.358, 4.07, 20.659], [1.712, 7.219, 20.985], [8.654, 6.801, 21.16], [8.686, 1.356, 23.259], [10.431, 5.491, 22.971], [3.347, 6.664, 16.085], [6.979, 9.498, 11.718], [4.491, 6.154, 17.453], [7.409, 9.484, 15.438], [1.647, 0.371, 18.283], [0.08, 4.508, 19.808], [6.76, 9.498, 19.03], [4.434, 9.62, 14.972], [5.952, 3.1, 9.839], [5.264, 9.336, 20.999], [5.287, 3.936, 20.328], [1.353, 7.604, 15.993], [8.711, 1.514, 21.165], [1.824, 2.618, 17.541], [2.333, 4.971, 13.523], [5.385, 3.682, 15.82], [10.164, 3.233, 16.234], [5.232, 8.639, 16.98], [0.454, 4.607, 13.453], [9.153, 10.179, 15.507], [6.929, 1.468, 19.214], [8.36, 4.407, 17.872], [8.986, 6.425, 14.025]]}, "structure_after_r2SCAN": {"cell_angstrom": [10.5, 10.5, 30.0], "elements": "O O O O O O Si O O O O O Si Si O O Si O O Si O O Si Si O O O Si O Si Si O O O O O Si O O O Si O O Si Si Si O Si Si Si Si Si O O Si Si O O O O O Si O O Si O O O O O O O Hf O Hf Hf O Hf Hf Hf O Hf O O O O O O O Hf Hf O Hf Hf O O O O Hf O O O Hf O O O O Hf O O O O O Hf O O O Hf Hf Hf O Hf O O O Hf Hf O O O O O O O O O O Hf Hf O O O Hf O O Te Te O La O O La Te O O Te O O Te O O O O Te O O O", "tags": "11011101000011110100001111110101011001101010001011111001111110011000000121112121222212212121211121221121211211122111211112222122112212222121112211111111111111111111111", "positions_angstrom": [[8.577, 4.336, 12.403], [2.58, 0.099, 12.969], [5.738, 10.232, 6.327], [5.153, 6.295, 11.422], [7.754, 2.112, 16.323], [4.825, 1.596, 10.264], [6.43, 6.566, 7.555], [10.131, 6.438, 11.643], [1.25, 0.537, 7.44], [0.655, 1.933, 5.32], [3.642, 8.702, 6.765], [6.142, 5.999, 9.077], [8.664, 3.461, 16.422], [5.265, 7.104, 10.035], [10.025, 1.404, 9.129], [4.587, 7.689, 13.617], [0.728, 7.141, 7.956], [2.281, 1.945, 9.423], [9.621, 7.134, 5.41], [8.644, 1.46, 8.294], [10.139, 5.967, 7.714], [3.02, 0.403, 5.647], [6.413, 2.304, 15.392], [9.991, 0.768, 12.656], [7.064, 7.759, 12.56], [6.553, 3.07, 11.551], [6.364, 5.642, 13.74], [9.698, 5.449, 12.857], [0.461, 9.756, 5.214], [5.698, 6.853, 12.899], [0.999, 1.764, 8.477], [2.128, 5.709, 11.54], [2.16, 6.698, 7.304], [0.962, 7.256, 9.541], [7.038, 2.316, 13.856], [4.944, 6.432, 6.841], [1.363, 0.512, 5.824], [7.541, 2.416, 9.091], [9.076, 10.127, 13.352], [7.773, 0.113, 8.068], [3.495, 0.865, 9.619], [8.379, 9.39, 5.898], [0.503, 1.421, 13.752], [7.14, 9.61, 6.955], [4.124, 10.233, 6.705], [3.674, 7.267, 7.476], [5.391, 1.121, 15.852], [10.28, 2.947, 6.305], [1.12, 6.898, 11.14], [7.64, 5.798, 14.765], [1.866, 9.884, 11.692], [7.85, 2.916, 12.601], [2.222, 3.862, 15.336], [0.056, 8.493, 7.361], [9.87, 8.713, 5.908], [2.155, 1.55, 13.722], [0.439, 0.153, 11.469], [1.613, 8.315, 11.788], [8.087, 4.311, 15.178], [10.056, 1.501, 18.851], [5.707, 10.248, 12.712], [9.252, 5.818, 6.357], [8.962, 2.128, 6.843], [5.906, 8.576, 10.276], [1.138, 3.665, 16.55], [9.746, 4.379, 5.714], [3.961, 7.389, 9.071], [6.796, 8.162, 7.618], [7.65, 5.815, 6.763], [4.055, 0.388, 8.198], [0.745, 3.134, 7.62], [2.899, 10.146, 10.445], [5.204, 6.361, 23.177], [2.562, 2.868, 12.867], [6.925, 7.852, 20.559], [8.82, 5.379, 19.319], [5.203, 2.477, 24.65], [8.681, 0.029, 19.328], [3.454, 3.773, 24.28], [3.845, 2.543, 16.591], [1.704, 2.478, 24.653], [6.955, 9.024, 24.278], [10.454, -0.006, 22.892], [6.954, 2.524, 22.696], [1.024, 5.048, 17.342], [5.206, 7.73, 24.648], [5.204, 10.17, 24.702], [8.916, 1.828, 12.029], [3.452, 2.523, 22.696], [1.616, 5.538, 19.204], [3.454, 9.024, 24.278], [8.889, 9.567, 17.473], [6.952, 3.774, 24.28], [10.345, 2.535, 20.526], [7.387, 6.835, 18.808], [1.696, 1.622, 20.811], [3.454, -0.004, 22.888], [3.346, 9.506, 19.403], [8.702, 6.36, 23.178], [10.457, 7.774, 22.692], [0.241, 9.594, 19.633], [10.362, 6.766, 19.039], [10.454, 9.021, 24.279], [8.571, 9.093, 20.789], [3.455, 5.246, 22.891], [2.198, 9.186, 16.054], [3.976, 1.56, 18.542], [1.704, 6.36, 23.176], [1.508, 6.776, 14.21], [7.267, 6.661, 16.035], [3.721, 4.335, 17.702], [8.704, 7.729, 24.649], [8.704, 10.17, 24.707], [5.201, -0.013, 19.396], [10.156, 8.444, 15.267], [2.915, 1.338, 15.133], [10.455, 2.521, 22.698], [7.145, 8.29, 17.174], [10.304, 7.983, 20.624], [3.595, 2.714, 20.454], [5.119, 1.231, 21.043], [5.205, 1.11, 23.178], [3.455, 7.773, 22.694], [1.704, 4.919, 24.703], [5.204, 4.92, 24.705], [6.859, 2.615, 20.602], [1.704, 1.11, 23.18], [8.705, 2.479, 24.653], [5.234, 6.631, 21.01], [2.569, 4.321, 20.383], [8.7, 4.919, 24.706], [6.952, 5.246, 22.89], [3.381, 6.743, 18.803], [6.958, 7.774, 22.693], [1.704, 7.728, 24.647], [6.956, -0.002, 22.89], [1.705, 10.169, 24.706], [3.681, 7.861, 20.588], [10.453, 3.774, 24.282], [8.376, 3.847, 20.549], [1.73, 6.988, 20.911], [8.677, 6.575, 21.081], [8.706, 1.111, 23.181], [10.452, 5.246, 22.892], [3.36, 6.608, 16.033], [6.988, 9.445, 11.732], [4.493, 6.024, 17.366], [7.452, 9.361, 15.365], [1.655, 0.249, 18.305], [0.107, 4.332, 19.756], [6.841, 9.307, 18.999], [4.418, 9.551, 14.938], [5.939, 3.075, 9.85], [5.294, 9.116, 20.9], [5.308, 3.706, 20.259], [1.335, 7.501, 15.94], [8.738, 1.296, 21.085], [1.858, 2.481, 17.397], [2.325, 4.88, 13.475], [5.426, 3.554, 15.74], [10.195, 3.111, 16.086], [5.253, 8.681, 16.991], [0.449, 4.525, 13.361], [9.189, 10.042, 15.462], [6.956, 1.263, 19.126], [8.422, 4.253, 17.767], [8.962, 6.332, 13.98]]}, "run_times": ["melt and quench of 2 cells with the learned potential PET-MAD, 64 runs (167 atoms): 2,096 to 5,328 s each on 4 vCPUs (AMD EPYC, Intel Xeon).", "r²SCAN relaxation, 128 runs (167 atoms): 142 to 1,165 s each on 16 vCPUs (AMD EPYC, Intel Xeon).", "HSE06 single point, 4 runs (167 atoms): 651 to 1,505 s each on 16 vCPUs (AMD EPYC, Intel Xeon)."]}